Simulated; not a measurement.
{"material": "amorphous La₅₈Hf₄₂ oxide", "family": "amorphous high-κ oxides", "design": {"base": "Hf", "second": "La", "second_percent": 58, "third": null, "third_percent": 0, "fourth": null, "fourth_percent": 0, "nitrogen": 0}, "nominal_atomic_percent": {"Hf": 15.5, "La": 21.4, "O": 63.1}, "method": "One cell of this glass, which learned potentials quenched from the melt and DFT then relaxed. One cell's values scatter about the glass's. Springs kept the hot anions from pairing. So fast a quench leaves more disorder than a real glass has, and the composition may really crystallise or unmix. VASP then calculated the cells in r²SCAN+rVV10 at one k-point, without spin. A cell counts as relaxed if no force is over 0.15 eV/Å. A learned potential proposes how the ions follow a strain or a field, and directions in which it slides are pinned. That can leave one cell's modulus a fifth too high. The moduli are Voigt's averages, an upper bound. Neighbours are counted within 1.32 times the cation's usual distance to its three nearest anions, and their means are over the cations. The mean bond length averages each kind of bond's median. The formation energy is from the elements' crystals and molecules, whose runs had their own cutoff and k-meshes, with no correction. The electrons' responses are plain r²SCAN's. The spectrum is of independent electrons on a finer mesh, with the empty bands raised by HSE06's shift. Tauc's line is fitted where α is 30,000 to 200,000 per cm, and no gap is given where it ends well below the cells' lowest transitions. The index is at 633 nm, from ε∞ in a finite field, with that spectrum's dispersion.", "check_against_measurements": {"summary": "Against measurements on dense films and bulk glasses of oxides and oxynitrides, this method's mean error, and its root-mean-square error in a change, were: density 1% low and 5% (45 cases); Young's modulus 18% low and 21% (29 cases); index 1% high and 3% (34 cases); dielectric constant κ 3% low and 37% (76 cases); Tauc gap 13% low and 23% (31 cases, and 1 with no value). Over amorphous materials of all sorts, they were 1% high and 2% for 50 bond lengths, and 1% high and 13% for 53 coordination numbers. No formation energy or thermal conductivity was compared.", "properties": {"density": {"bar": "met", "least_change_taken_as_resolved": "12%"}, "Young's modulus": {"bar": "missed, with an error in a change of 21% (23% among films), against a bar of 11% and 64% for predicting no change", "least_change_taken_as_resolved": "26%"}, "refractive index": {"bar": "missed, with an error in a change of 4.1% among films, against a bar of 3.5% and 19% for predicting no change", "least_change_taken_as_resolved": "7%"}, "dielectric constant κ": {"bar": "missed, with an error in a change of 37% (45% among films), against a bar of 15% and 90% for predicting no change", "least_change_taken_as_resolved": "57%"}, "Tauc gap": {"bar": "missed, with an error in a change of 23%, against a bar of 9% and 39% for predicting no change", "least_change_taken_as_resolved": "26%"}, "mean bond length": {"bar": "missed, with an error in a change of 2.7% among films, against a bar of 2% and 22% for predicting no change", "least_change_taken_as_resolved": "4%"}, "mean coordination number": {"bar": "missed, with an error in a change of 13% (15% among films), against a bar of 10% and 69% for predicting no change", "least_change_taken_as_resolved": "17%"}}}, "known_limit": "In the comparison with measurements, five of nine films with much La or Zr had a calculated κ of 1.6 to 1.8 times the measured one, though two of LaLuO₃ had a third too little. So a rise in κ that comes from adding either may not be real.", "atoms_in_the_cell": {"Hf": 16, "La": 22, "O": 65}, "density_g_per_cm3": 7.371, "youngs_modulus_gpa": 80.65, "mean_coordination": 6.5, "mean_bond_length_angstrom": 2.334, "formation_energy_ev_per_atom": -3.714, "bulk_modulus_gpa": 100.252, "shear_modulus_gpa": 29.522, "failures": [], "structure_from_the_learned_potential": {"cubic_cell_side_angstrom": 11.664, "positions_angstrom": {"Hf": [[9.0, 3.936, 3.457], [10.753, 1.643, 5.186], [1.167, 2.404, 10.332], [9.498, 10.131, 11.249], [5.419, 8.593, 3.931], [7.351, 9.851, 8.905], [9.677, 3.607, 11.043], [3.724, 4.737, 0.304], [11.487, 5.984, 5.329], [5.613, 4.634, 3.645], [9.877, 6.469, 0.38], [9.349, 0.849, 9.11], [6.694, 10.369, 1.281], [6.716, 2.536, 1.49], [1.249, 8.562, 7.418], [5.354, 0.474, 3.856]], "La": [[0.717, 8.37, 10.767], [8.019, 6.744, 5.469], [6.615, 4.111, 9.895], [10.37, 0.923, 1.795], [3.078, 6.285, 5.536], [4.492, 8.514, 11.134], [2.17, 7.491, 2.17], [2.224, 11.329, 0.907], [1.383, 0.332, 7.95], [0.373, 4.496, 1.947], [10.302, 8.871, 2.849], [7.664, 2.856, 6.692], [1.815, 5.293, 8.732], [1.954, 10.893, 4.267], [3.832, 2.773, 7.021], [6.714, 6.488, 1.164], [5.06, 0.879, 10.028], [9.506, 6.499, 8.782], [5.581, 6.846, 8.073], [8.254, 10.884, 5.355], [2.688, 2.41, 3.521], [4.468, 10.14, 6.991]], "O": [[10.986, 2.894, 3.386], [9.76, 4.567, 1.327], [5.31, 6.002, 10.763], [2.544, 9.158, 0.384], [7.844, 2.866, 11.54], [5.165, 3.15, 11.655], [10.007, 8.055, 10.744], [6.328, 6.72, 3.65], [4.661, 5.476, 1.983], [9.501, 3.233, 5.363], [0.562, 7.792, 5.652], [5.588, 7.902, 5.901], [5.291, 2.677, 3.066], [8.947, 8.704, 4.672], [3.932, 1.308, 5.151], [8.986, 2.928, 9.18], [8.801, 10.429, 1.547], [10.246, 0.05, 4.139], [9.572, 0.966, 6.883], [7.304, 4.398, 4.814], [11.382, 1.299, 9.305], [3.565, 7.934, 3.892], [7.797, 7.975, 8.238], [3.029, 7.789, 7.572], [2.419, 0.977, 10.679], [3.59, 0.353, 2.687], [0.977, 9.365, 2.929], [6.609, 10.305, 3.45], [9.379, 10.382, 9.154], [11.355, 10.158, 0.375], [1.832, 2.802, 8.421], [7.277, 0.324, 9.252], [5.616, 8.623, 1.689], [11.61, 6.946, 1.279], [10.886, 5.162, 10.479], [2.267, 4.045, 10.689], [7.439, 9.573, 11.096], [0.979, 1.307, 5.63], [8.477, 2.18, 2.546], [5.363, 9.151, 9.055], [6.803, 1.078, 5.161], [6.823, 10.38, 7.055], [1.28, 5.778, 3.759], [4.078, 4.305, 4.905], [0.341, 7.212, 8.657], [5.024, 10.77, 11.637], [2.748, 6.532, 11.648], [9.978, 5.711, 3.908], [1.99, 10.239, 6.464], [1.193, 5.083, 6.461], [8.771, 7.478, 1.64], [3.898, 5.154, 7.693], [4.454, 10.361, 4.689], [11.351, 2.677, 0.13], [2.557, 3.772, 1.671], [7.274, 5.24, 7.796], [9.962, 6.162, 6.608], [1.117, 9.843, 8.995], [3.775, 0.433, 8.147], [6.304, 0.6, 1.821], [9.492, 0.501, 11.129], [8.352, 5.54, 10.892], [0.988, 0.82, 2.486], [5.697, 2.637, 8.327], [7.204, 4.431, 2.241]]}}, "structure_relaxed_by_dft": {"cubic_cell_side_angstrom": 11.613, "positions_angstrom": {"Hf": [[8.971, 3.932, 3.427], [10.736, 1.653, 5.151], [1.157, 2.394, 10.295], [9.427, 10.088, 11.201], [5.386, 8.561, 3.918], [7.319, 9.794, 8.845], [9.634, 3.551, 10.989], [3.732, 4.73, 0.278], [11.43, 5.902, 5.293], [5.588, 4.631, 3.62], [9.834, 6.422, 0.384], [9.298, 0.836, 9.049], [6.643, 10.317, 1.286], [6.695, 2.527, 1.48], [1.213, 8.523, 7.394], [5.35, 0.506, 3.841]], "La": [[0.691, 8.362, 10.743], [7.977, 6.73, 5.464], [6.593, 4.083, 9.836], [10.353, 0.879, 1.78], [3.035, 6.262, 5.528], [4.449, 8.477, 11.067], [2.187, 7.419, 2.159], [2.302, 11.299, 0.905], [1.358, 0.337, 7.921], [0.388, 4.445, 1.895], [10.272, 8.821, 2.848], [7.654, 2.864, 6.663], [1.785, 5.287, 8.731], [1.949, 10.814, 4.239], [3.801, 2.776, 6.99], [6.677, 6.484, 1.156], [5.036, 0.872, 9.985], [9.467, 6.45, 8.745], [5.54, 6.805, 8.042], [8.241, 10.857, 5.318], [2.664, 2.415, 3.527], [4.433, 10.101, 6.954]], "O": [[10.966, 2.878, 3.369], [9.71, 4.521, 1.321], [5.295, 5.98, 10.732], [2.519, 9.118, 0.405], [7.797, 2.838, 11.469], [5.132, 3.14, 11.594], [9.945, 8.02, 10.706], [6.299, 6.693, 3.637], [4.599, 5.499, 1.98], [9.517, 3.266, 5.349], [0.579, 7.707, 5.632], [5.543, 7.852, 5.883], [5.279, 2.675, 3.049], [8.916, 8.686, 4.676], [3.938, 1.321, 5.14], [8.929, 2.925, 9.116], [8.734, 10.392, 1.542], [10.247, 0.028, 4.125], [9.56, 0.949, 6.838], [7.286, 4.377, 4.77], [11.311, 1.308, 9.275], [3.523, 7.931, 3.907], [7.781, 7.939, 8.154], [2.98, 7.731, 7.595], [2.419, 0.97, 10.61], [3.606, 0.376, 2.684], [0.973, 9.278, 2.926], [6.578, 10.268, 3.44], [9.344, 10.332, 9.1], [11.267, 10.143, 0.418], [1.808, 2.801, 8.401], [7.24, 0.315, 9.208], [5.547, 8.582, 1.699], [11.568, 6.899, 1.267], [10.863, 5.103, 10.441], [2.247, 4.03, 10.668], [7.37, 9.522, 11.042], [1.005, 1.318, 5.616], [8.446, 2.17, 2.533], [5.336, 9.114, 9.003], [6.813, 1.116, 5.117], [6.784, 10.349, 7.008], [1.29, 5.706, 3.742], [4.075, 4.302, 4.896], [0.304, 7.181, 8.636], [4.951, 10.725, 11.606], [2.72, 6.523, 11.516], [9.933, 5.716, 3.856], [1.954, 10.183, 6.437], [1.183, 5.003, 6.441], [8.723, 7.453, 1.615], [3.892, 5.129, 7.699], [4.435, 10.332, 4.666], [11.305, 2.633, 0.155], [2.576, 3.768, 1.668], [7.257, 5.214, 7.743], [9.92, 6.123, 6.574], [1.087, 9.812, 8.958], [3.75, 0.422, 8.115], [6.277, 0.6, 1.786], [9.428, 0.515, 11.072], [8.327, 5.495, 10.846], [1.012, 0.812, 2.479], [5.68, 2.619, 8.272], [7.166, 4.429, 2.205]]}}, "run_times": ["melt and quench on the learned potential PET-MAD-S 1.6, 3 runs (103 atoms): 5,199 to 12,039 s each on 4 vCPUs (Intel Xeon).", "r²SCAN+rVV10 relaxation in VASP, 6 runs (100 to 103 atoms): 554 to 1,811 s each on 16 vCPUs (AMD EPYC, Intel Xeon).", "r²SCAN response to a field in VASP, 4 runs (103 atoms): 1,911 to 3,280 s each on 16 vCPUs (AMD EPYC, Intel Xeon).", "r²SCAN+rVV10 force constants in VASP, 4 runs (103 atoms): 1,433 to 2,779 s each on 16 vCPUs (AMD EPYC, Intel Xeon).", "r²SCAN+rVV10 elastic constants in VASP, 6 runs (100 to 103 atoms): 1,703 to 3,362 s each on 16 vCPUs (AMD EPYC, Intel Xeon).", "HSE06 levels in VASP, 4 runs (103 atoms): 433 to 660 s each on 16 vCPUs (AMD EPYC, Intel Xeon).", "r²SCAN optical spectrum in VASP, 4 runs (103 atoms): 1,077 to 1,917 s each on 16 vCPUs (AMD EPYC, Intel Xeon).", "melt and quench on the learned potential PET-MAD-S 1.6 (with VASP's single points, to correct its pressure), 3 runs (100 to 103 atoms): 4,587 to 7,165 s each on 4 vCPUs (Intel Xeon)."]}